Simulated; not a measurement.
{"formula": "TaMnAl", "space_group": "Imma", "property": "altermagnetism and spin splitting", "method": {"name": "r²SCAN", "program": "dft", "known_error": "Its classing of a given order agreed with a second analysis for all 137 antiferromagnets in our tests, so it is as sure as the calculated order and structure."}, "notes": ["The values leave out spin–orbit coupling.", "The remaining notes are on the crystal's structure and ground state.", "r²SCAN can give a metal moments that are too large, or that the real one lacks, and can choose the wrong order."], "structure": {"cell": {"a": 4.921, "b": 5.123, "c": 7.124}, "sites": [["Ta", "4e", 0, 0.25, 0.6307], ["Mn", "4c", 0.25, 0.25, 0.25], ["Al", "4a", 0, 0, 0]], "relaxed_in": "r²SCAN", "starting_structure": "a calculated one from the Alexandria database"}, "values": {"is_altermagnet": false, "largest_spin_moment_within_a_sphere_μB": 2.92, "best_other_order_less_best_altermagnet_meV_per_magnetic_atom": -4.1}, "ground_state": {"method": "r²SCAN", "program": "dft", "energy_above_hull_meV_per_atom": 0, "magnetic_order": "antiferromagnetic"}, "notes_on_the_results": {"notes": ["In the calculated order, spins are opposed in all of the Mn–Mn pairs at 2.46 Å. The real crystal's pattern can be another.", "It isn't an altermagnet, since a translation takes one spin's atoms to the other's, which makes the two spins' bands the same at every k-point. Of the orders that were searched, the best altermagnet lies 4.1 meV per Mn higher. That compares the best order of each sort on the structure and k-points of the search's rougher runs, and so leaves out what each gains by relaxing."]}}